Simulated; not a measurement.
{"material": "amorphous HfO₂ on 4H-SiC", "family": "amorphous insulators on GaN and silicon carbide", "design": {"channel": "4H-SiC", "host": "Hf", "guest": null, "share": 0.3, "nitrogen": 0}, "what": "one periodic stack of amorphous HfO₂ and 4H-SiC(0001), with two interfaces", "formula": "Hf31C120H24O74Si120", "method": "Quenched from the melt with the learned potential PET-MAD, and partly relaxed in r²SCAN with the channel's inner planes held. The barriers use this stack's line-up, HSE06 edges for the channel, and dielectric-dependent PBE0 edges for the vibrating glass. The channel is two mirrored halves, whose backs are capped with hydrogen and face each other across a gap.", "check_against_measurements": {"summary": "Barriers for holes were compared with 18 photoemission values from three groups, mostly of simple oxides on GaN. A change of insulator within one group's values was 0.63 eV off, against 1.03 eV for predicting no change, but among the metal oxides alone it was hardly better than predicting no change. Barriers for electrons failed the same check (1.6 eV off, no better than no change), and oxynitrides, the interface's own dipole and the other properties are unchecked.", "properties": {"barrier for holes": {"bar": "missed, with an error in a change of 0.63 eV, where 0.5 was allowed and predicting no change gives 1.03", "least_change_taken_as_resolved": "0.65 eV"}}, "failed": {"barrier for electrons": "an error in a change of 1.63 eV, against a bar of 0.50 and 1.60 for predicting no change"}}, "caveats": ["The hybrid's gaps of these glasses can miss those of real films by about 2 eV either way. Silica's is 9.9 eV against a measured 8.9 (Afanas'ev and Stesmans, 2000), and MgO's barriers on GaN are 2.3 eV for holes and 0.1 for electrons, against a measured 1.2 and 2.8 (Supardan and colleagues, 2019)."], "caution": "Some of these results are doubtful; see the notes after them.", "against_photoemission": "In this design's mean, the insulator's conduction edge over the channel's valence edge is 0.43 eV above one group's measured value, and the barrier for holes is 0.51 eV above one group's measured value.", "quench_ps": 13.8, "barriers_ev": {"electrons": 1.159, "holes": 1.941}, "r2scan_gap_at_one_k_point_ev": 2.964, "largest_force_left_ev_angstrom": 0.052, "structure_from_learned_potential": {"lattice_angstrom": [[9.228, 5.328, 0.0], [-9.228, 5.328, 0.0], [0.0, 0.0, 43.317]], "sites_fractional": [["Si", 0.0003, 0.5008, 0.6342], ["Si", 0.1693, 0.8323, 0.6321], ["Si", 0.0005, 0.0022, 0.6317], ["Si", 0.1669, 0.335, 0.6315], ["Si", 0.3361, 0.6685, 0.6323], ["Si", 0.3359, 0.169, 0.6313], ["Si", 0.5031, 0.5025, 0.6315], ["Si", 0.6703, 0.833, 0.6341], ["Si", 0.5015, 0.001, 0.633], ["Si", 0.6681, 0.3339, 0.6327], ["Si", 0.8378, 0.6665, 0.6351], ["Si", 0.8339, 0.1677, 0.6323], ["C", 0.1677, 0.6662, 0.6183], ["C", 0.3348, 0.0008, 0.6182], ["C", 0.1683, 0.1683, 0.6177], ["C", 0.3344, 0.5012, 0.6179], ["C", 0.5039, 0.8353, 0.6188], ["C", 0.5015, 0.3344, 0.6177], ["C", 0.6716, 0.6681, 0.619], ["C", 0.8339, 0.0003, 0.6182], ["C", 0.667, 0.1664, 0.6183], ["C", 0.8347, 0.5006, 0.6188], ["C", 0.0023, 0.8346, 0.619], ["C", 0.0008, 0.3352, 0.6183], ["Si", 0.1664, 0.6663, 0.5747], ["Si", 0.3336, 0.0, 0.5744], ["Si", 0.1669, 0.1669, 0.5741], ["Si", 0.3333, 0.5003, 0.5744], ["Si", 0.501, 0.8339, 0.5749], ["Si", 0.5004, 0.3335, 0.5743], ["Si", 0.668, 0.6671, 0.575], ["Si", 0.8329, 0.9997, 0.5746], ["Si", 0.6666, 0.1665, 0.5746], ["Si", 0.8335, 0.5003, 0.5751], ["Si", 1.0, 0.8331, 0.5749], ["Si", 1.0, 0.334, 0.5746], ["C", 0.1667, 0.5, 0.5601], ["C", 0.3333, 0.8333, 0.5601], ["C", 0.1667, 1.0, 0.5601], ["C", 0.3333, 0.3333, 0.5601], ["C", 0.5, 0.6667, 0.5601], ["C", 0.5, 0.1667, 0.5601], ["C", 0.6667, 0.5, 0.5601], ["C", 0.8333, 0.8333, 0.5601], ["C", 0.6667, 1.0, 0.5601], ["C", 0.8333, 0.3333, 0.5601], ["C", 0.0, 0.6667, 0.5601], ["C", 0.0, 0.1667, 0.5601], ["Si", 0.1667, 0.5, 0.5164], ["Si", 0.3333, 0.8333, 0.5164], ["Si", 0.1667, 1.0, 0.5164], ["Si", 0.3333, 0.3333, 0.5164], ["Si", 0.5, 0.6667, 0.5164], ["Si", 0.5, 0.1667, 0.5164], ["Si", 0.6667, 0.5, 0.5164], ["Si", 0.8333, 0.8333, 0.5164], ["Si", 0.6667, 1.0, 0.5164], ["Si", 0.8333, 0.3333, 0.5164], ["Si", 0.0, 0.6667, 0.5164], ["Si", 0.0, 0.1667, 0.5164], ["C", 0.1667, 0.6667, 0.5018], ["C", 0.3333, 0.0, 0.5018], ["C", 0.1667, 0.1667, 0.5018], ["C", 0.3333, 0.5, 0.5018], ["C", 0.5, 0.8333, 0.5018], ["C", 0.5, 0.3333, 0.5018], ["C", 0.6667, 0.6667, 0.5018], ["C", 0.8333, 0.0, 0.5018], ["C", 0.6667, 0.1667, 0.5018], ["C", 0.8333, 0.5, 0.5018], ["C", 0.0, 0.8333, 0.5018], ["C", 0.0, 0.3333, 0.5018], ["Si", 0.1667, 0.6667, 0.4583], ["Si", 0.3333, 0.0, 0.4583], ["Si", 0.1667, 0.1667, 0.4583], ["Si", 0.3333, 0.5, 0.4583], ["Si", 0.5, 0.8333, 0.4583], ["Si", 0.5, 0.3333, 0.4583], ["Si", 0.6667, 0.6667, 0.4583], ["Si", 0.8333, 0.0, 0.4583], ["Si", 0.6667, 0.1667, 0.4583], ["Si", 0.8333, 0.5, 0.4583], ["Si", 0.0, 0.8333, 0.4583], ["Si", 0.0, 0.3333, 0.4583], ["C", 1.0, 0.5, 0.4439], ["C", 0.1667, 0.8333, 0.4439], ["C", 0.0, 0.0, 0.4439], ["C", 0.1667, 0.3333, 0.4439], ["C", 0.3333, 0.6667, 0.4439], ["C", 0.3333, 0.1667, 0.4439], ["C", 0.5, 0.5, 0.4439], ["C", 0.6667, 0.8333, 0.4439], ["C", 0.5, 1.0, 0.4439], ["C", 0.6667, 0.3333, 0.4439], ["C", 0.8333, 0.6667, 0.4439], ["C", 0.8333, 0.1667, 0.4439], ["Si", 1.0, 0.5, 0.4001], ["Si", 0.1667, 0.8333, 0.4001], ["Si", 0.0, 0.0, 0.4001], ["Si", 0.1667, 0.3333, 0.4001], ["Si", 0.3333, 0.6667, 0.4001], ["Si", 0.3333, 0.1667, 0.4001], ["Si", 0.5, 0.5, 0.4001], ["Si", 0.6667, 0.8333, 0.4001], ["Si", 0.5, 1.0, 0.4001], ["Si", 0.6667, 0.3333, 0.4001], ["Si", 0.8333, 0.6667, 0.4001], ["Si", 0.8333, 0.1667, 0.4001], ["C", 0.1667, 0.6667, 0.3856], ["C", 0.3333, 0.0, 0.3856], ["C", 0.1667, 0.1667, 0.3856], ["C", 0.3333, 0.5, 0.3856], ["C", 0.5, 0.8333, 0.3856], ["C", 0.5, 0.3333, 0.3856], ["C", 0.6667, 0.6667, 0.3856], ["C", 0.8333, 0.0, 0.3856], ["C", 0.6667, 0.1667, 0.3856], ["C", 0.8333, 0.5, 0.3856], ["C", 0.0, 0.8333, 0.3856], ["C", 0.0, 0.3333, 0.3856], ["H", 0.1667, 0.6667, 0.3609], ["H", 0.3333, 0.0, 0.3609], ["H", 0.1667, 0.1667, 0.3609], ["H", 0.3333, 0.5, 0.3609], ["H", 0.5, 0.8333, 0.3609], ["H", 0.5, 0.3333, 0.3609], ["H", 0.6667, 0.6667, 0.3609], ["H", 0.8333, 0.0, 0.3609], ["H", 0.6667, 0.1667, 0.3609], ["H", 0.8333, 0.5, 0.3609], ["H", 0.0, 0.8333, 0.3609], ["H", 0.0, 0.3333, 0.3609], ["Si", 0.996, 0.4957, 1.0], ["Si", 0.165, 0.8328, 0.0005], ["Si", 0.9979, 0.9993, 0.9998], ["Si", 0.166, 0.335, 0.0004], ["Si", 0.3373, 0.6708, 0.9996], ["Si", 0.3292, 0.17, 0.9983], ["Si", 0.5001, 0.5027, 0.999], ["Si", 0.6714, 0.8367, 0.9991], ["Si", 0.4986, 0.0053, 0.9997], ["Si", 0.6664, 0.3331, 0.9989], ["Si", 0.8321, 0.6659, 0.0007], ["Si", 0.8325, 0.166, 0.0008], ["C", 0.1662, 0.6652, 0.0136], ["C", 0.3305, 0.0025, 0.0138], ["C", 0.1651, 0.1673, 0.0141], ["C", 0.334, 0.5027, 0.0141], ["C", 0.5029, 0.8383, 0.0135], ["C", 0.4991, 0.3342, 0.013], ["C", 0.6661, 0.668, 0.0143], ["C", 0.8333, 0.0005, 0.0148], ["C", 0.6656, 0.1678, 0.0145], ["C", 0.8314, 0.4982, 0.0146], ["C", 0.9997, 0.8333, 0.0147], ["C", 0.9994, 0.3332, 0.0149], ["Si", 0.1665, 0.6661, 0.0578], ["Si", 0.3327, 0.0008, 0.0578], ["Si", 0.1666, 0.1666, 0.0579], ["Si", 0.3336, 0.5007, 0.0579], ["Si", 0.5009, 0.8344, 0.0577], ["Si", 0.4999, 0.3335, 0.0574], ["Si", 0.6663, 0.6669, 0.0579], ["Si", 0.8331, 0.9997, 0.0582], ["Si", 0.6663, 0.1669, 0.058], ["Si", 0.8326, 0.4993, 0.0581], ["Si", 0.0001, 0.8335, 0.0582], ["Si", 0.9999, 0.3334, 0.0583], ["C", 0.1667, 0.5, 0.0725], ["C", 0.3333, 0.8333, 0.0725], ["C", 0.1667, 1.0, 0.0725], ["C", 0.3333, 0.3333, 0.0725], ["C", 0.5, 0.6667, 0.0725], ["C", 0.5, 0.1667, 0.0725], ["C", 0.6667, 0.5, 0.0725], ["C", 0.8333, 0.8333, 0.0725], ["C", 0.6667, 1.0, 0.0725], ["C", 0.8333, 0.3333, 0.0725], ["C", 0.0, 0.6667, 0.0725], ["C", 0.0, 0.1667, 0.0725], ["Si", 0.1667, 0.5, 0.1163], ["Si", 0.3333, 0.8333, 0.1163], ["Si", 0.1667, 1.0, 0.1163], ["Si", 0.3333, 0.3333, 0.1163], ["Si", 0.5, 0.6667, 0.1163], ["Si", 0.5, 0.1667, 0.1163], ["Si", 0.6667, 0.5, 0.1163], ["Si", 0.8333, 0.8333, 0.1163], ["Si", 0.6667, 1.0, 0.1163], ["Si", 0.8333, 0.3333, 0.1163], ["Si", 0.0, 0.6667, 0.1163], ["Si", 0.0, 0.1667, 0.1163], ["C", 0.1667, 0.6667, 0.1308], ["C", 0.3333, 0.0, 0.1308], ["C", 0.1667, 0.1667, 0.1308], ["C", 0.3333, 0.5, 0.1308], ["C", 0.5, 0.8333, 0.1308], ["C", 0.5, 0.3333, 0.1308], ["C", 0.6667, 0.6667, 0.1308], ["C", 0.8333, 0.0, 0.1308], ["C", 0.6667, 0.1667, 0.1308], ["C", 0.8333, 0.5, 0.1308], ["C", 0.0, 0.8333, 0.1308], ["C", 0.0, 0.3333, 0.1308], ["Si", 0.1667, 0.6667, 0.1744], ["Si", 0.3333, 0.0, 0.1744], ["Si", 0.1667, 0.1667, 0.1744], ["Si", 0.3333, 0.5, 0.1744], ["Si", 0.5, 0.8333, 0.1744], ["Si", 0.5, 0.3333, 0.1744], ["Si", 0.6667, 0.6667, 0.1744], ["Si", 0.8333, 0.0, 0.1744], ["Si", 0.6667, 0.1667, 0.1744], ["Si", 0.8333, 0.5, 0.1744], ["Si", 0.0, 0.8333, 0.1744], ["Si", 0.0, 0.3333, 0.1744], ["C", 1.0, 0.5, 0.1888], ["C", 0.1667, 0.8333, 0.1888], ["C", 0.0, 0.0, 0.1888], ["C", 0.1667, 0.3333, 0.1888], ["C", 0.3333, 0.6667, 0.1888], ["C", 0.3333, 0.1667, 0.1888], ["C", 0.5, 0.5, 0.1888], ["C", 0.6667, 0.8333, 0.1888], ["C", 0.5, 1.0, 0.1888], ["C", 0.6667, 0.3333, 0.1888], ["C", 0.8333, 0.6667, 0.1888], ["C", 0.8333, 0.1667, 0.1888], ["Si", 1.0, 0.5, 0.2325], ["Si", 0.1667, 0.8333, 0.2325], ["Si", 0.0, 0.0, 0.2325], ["Si", 0.1667, 0.3333, 0.2325], ["Si", 0.3333, 0.6667, 0.2325], ["Si", 0.3333, 0.1667, 0.2325], ["Si", 0.5, 0.5, 0.2325], ["Si", 0.6667, 0.8333, 0.2325], ["Si", 0.5, 1.0, 0.2325], ["Si", 0.6667, 0.3333, 0.2325], ["Si", 0.8333, 0.6667, 0.2325], ["Si", 0.8333, 0.1667, 0.2325], ["C", 0.1667, 0.6667, 0.2471], ["C", 0.3333, 0.0, 0.2471], ["C", 0.1667, 0.1667, 0.2471], ["C", 0.3333, 0.5, 0.2471], ["C", 0.5, 0.8333, 0.2471], ["C", 0.5, 0.3333, 0.2471], ["C", 0.6667, 0.6667, 0.2471], ["C", 0.8333, 0.0, 0.2471], ["C", 0.6667, 0.1667, 0.2471], ["C", 0.8333, 0.5, 0.2471], ["C", 0.0, 0.8333, 0.2471], ["C", 0.0, 0.3333, 0.2471], ["H", 0.1667, 0.6667, 0.2718], ["H", 0.3333, 0.0, 0.2718], ["H", 0.1667, 0.1667, 0.2718], ["H", 0.3333, 0.5, 0.2718], ["H", 0.5, 0.8333, 0.2718], ["H", 0.5, 0.3333, 0.2718], ["H", 0.6667, 0.6667, 0.2718], ["H", 0.8333, 0.0, 0.2718], ["H", 0.6667, 0.1667, 0.2718], ["H", 0.8333, 0.5, 0.2718], ["H", 0.0, 0.8333, 0.2718], ["H", 0.0, 0.3333, 0.2718], ["O", 0.4953, 0.8349, 0.9094], ["O", 0.6265, 0.1905, 0.7976], ["O", 0.8421, 0.1708, 0.6698], ["O", 0.8708, 0.4917, 0.9067], ["O", 0.2755, 0.6565, 0.7906], ["O", 0.209, 0.9464, 0.8171], ["O", 0.329, 0.1833, 0.9595], ["O", 0.0546, 0.8341, 0.726], ["O", 0.862, 0.0194, 0.7295], ["O", 0.687, 0.7383, 0.9036], ["O", 0.6683, 0.2129, 0.9054], ["Hf", 0.7904, 0.6089, 0.7745], ["O", 0.5871, 0.4688, 0.7843], ["O", 0.0743, 0.1085, 0.9059], ["O", 0.3345, 0.1707, 0.6703], ["Hf", 0.0196, 0.1529, 0.7749], ["Hf", 0.4927, 0.199, 0.9301], ["O", 0.3317, 0.9934, 0.7205], ["Hf", 0.2271, 0.2926, 0.9239], ["O", 0.9018, 0.926, 0.8626], ["O", 0.8322, 0.17, 0.9634], ["Hf", 0.1776, 0.5251, 0.882], ["O", 0.4774, 0.6068, 0.8396], ["O", 0.8487, 0.5236, 0.739], ["Hf", 0.4031, 0.3492, 0.7661], ["Hf", 0.0925, 0.6228, 0.8166], ["O", 0.4142, 0.3053, 0.9037], ["Hf", 0.985, 0.6659, 0.9346], ["O", 0.804, 0.176, 0.8515], ["Hf", 0.6089, 0.019, 0.8818], ["Hf", 0.5342, 0.183, 0.702], ["O", 0.4126, 0.2687, 0.8341], ["Hf", 0.9842, 0.1839, 0.7004], ["O", 0.181, 0.657, 0.726], ["O", 0.6575, 0.3214, 0.67], ["Hf", 0.8809, 0.921, 0.9231], ["O", 0.9883, 0.9917, 0.9627], ["Hf", 0.8335, 0.2933, 0.8132], ["Hf", 0.8556, 0.3063, 0.9306], ["O", 0.0324, 0.3163, 0.7354], ["Hf", 0.198, 0.9194, 0.7665], ["O", 1.0, 0.507, 0.6717], ["O", 0.0317, 0.3367, 0.9065], ["Hf", 0.9756, 0.1513, 0.8679], ["O", 0.494, 0.4985, 0.669], ["O", 0.0386, 0.9758, 0.7763], ["Hf", 0.1578, 0.9958, 0.6971], ["Hf", 0.3526, 0.8149, 0.7018], ["O", 0.3472, 0.5166, 0.9061], ["O", 0.6651, 0.321, 0.9605], ["Hf", 0.6965, 0.8302, 0.7173], ["O", 0.2142, 0.3375, 0.7809], ["O", 0.8301, 0.1439, 0.7829], ["O", 0.0329, 0.7255, 0.7844], ["O", 0.4894, 0.0012, 0.6715], ["O", 0.3604, 0.6931, 0.9614], ["O", 0.4816, 0.0161, 0.9617], ["Hf", 0.6965, 0.7389, 0.8551], ["O", 0.1656, 0.3277, 0.6702], ["O", 0.3982, 0.9416, 0.781], ["O", 0.1675, 0.1689, 0.7192], ["O", 0.9662, 0.8023, 0.9091], ["O", 0.0088, 0.0151, 0.6701], ["Hf", 0.3452, 0.3683, 0.6975], ["O", 0.6535, 0.5264, 0.8647], ["Hf", 0.4209, 0.1021, 0.8164], ["O", 0.8578, 0.6697, 0.6726], ["O", 0.0228, 0.4358, 0.7904], ["O", 0.8004, 0.7456, 0.8134], ["O", 0.1656, 0.8203, 0.9619], ["Hf", 0.8472, 0.538, 0.8625], ["O", 0.3537, 0.4852, 0.7339], ["O", 0.5244, 0.8534, 0.7275], ["O", 0.1766, 0.8343, 0.6708], ["Hf", 0.0038, 0.9057, 0.8236], ["Hf", 0.3375, 0.8461, 0.9323], ["O", 0.9955, 0.4607, 0.8519], ["O", 0.5952, 0.8552, 0.7886], ["O", 0.7285, 0.7012, 0.7423], ["O", 0.1683, 0.3362, 0.963], ["O", 0.8046, 0.0515, 0.9024], ["Hf", 0.6121, 0.0281, 0.7673], ["O", 0.0016, 0.7228, 0.8481], ["O", 0.8391, 0.6648, 0.9634], ["O", 0.3986, 0.0171, 0.9047], ["Hf", 0.9718, 0.6265, 0.7047], ["O", 0.4742, 0.982, 0.8437], ["O", 0.8231, 0.4814, 0.8158], ["Hf", 0.1869, 0.5025, 0.7573], ["O", 0.498, 0.5135, 0.9612], ["O", 0.3426, 0.6795, 0.6699], ["Hf", 0.4214, 0.4131, 0.8616], ["O", 0.6533, 0.1539, 0.73], ["O", 0.169, 0.6707, 0.9113], ["Hf", 0.5218, 0.675, 0.9329], ["O", 0.6798, 0.83, 0.6717], ["O", 0.6235, 0.8737, 0.8529], ["O", 0.257, 0.6778, 0.8487], ["O", 0.6818, 0.8343, 0.9608], ["O", 0.1983, 0.338, 0.8651], ["O", 0.02, 0.1161, 0.8221], ["Hf", 0.4512, 0.7854, 0.8218], ["O", 0.47, 0.3144, 0.7233], ["O", 0.9785, 0.4843, 0.9618], ["O", 0.3363, 0.1444, 0.7748]]}, "structure_after_r2scan": {"lattice_angstrom": [[9.228, 5.328, 0.0], [-9.228, 5.328, 0.0], [0.0, 0.0, 43.317]], "sites_fractional": [["Si", 0.9991, 0.4992, 0.6342], ["Si", 0.1678, 0.8306, 0.6319], ["Si", 0.9989, 0.0004, 0.6316], ["Si", 0.1653, 0.333, 0.6316], ["Si", 0.3346, 0.6668, 0.6324], ["Si", 0.3344, 0.1673, 0.6313], ["Si", 0.5017, 0.5008, 0.6318], ["Si", 0.6688, 0.8314, 0.6337], ["Si", 0.5, 0.9991, 0.6329], ["Si", 0.6668, 0.3322, 0.6329], ["Si", 0.8361, 0.6651, 0.635], ["Si", 0.8326, 0.1661, 0.6323], ["C", 0.1666, 0.6648, 0.6183], ["C", 0.3336, 0.9995, 0.6182], ["C", 0.167, 0.1668, 0.6177], ["C", 0.3331, 0.4997, 0.6182], ["C", 0.5023, 0.8336, 0.6188], ["C", 0.5006, 0.3333, 0.6179], ["C", 0.6699, 0.6664, 0.619], ["C", 0.8326, 0.999, 0.6182], ["C", 0.6658, 0.1651, 0.6184], ["C", 0.8334, 0.4991, 0.6189], ["C", 0.0009, 0.8332, 0.6189], ["C", 0.9997, 0.3338, 0.6184], ["Si", 0.1663, 0.666, 0.5747], ["Si", 0.3334, 0.9998, 0.5744], ["Si", 0.1667, 0.1667, 0.5742], ["Si", 0.333, 0.5, 0.5745], ["Si", 0.5008, 0.8337, 0.5749], ["Si", 0.5003, 0.3334, 0.5744], ["Si", 0.6678, 0.6666, 0.5751], ["Si", 0.8328, 0.9995, 0.5746], ["Si", 0.6664, 0.1662, 0.5747], ["Si", 0.8332, 0.4999, 0.5752], ["Si", 0.9997, 0.8328, 0.5749], ["Si", 0.9999, 0.3338, 0.5747], ["C", 0.1667, 0.5, 0.5601], ["C", 0.3333, 0.8333, 0.5601], ["C", 0.1667, 1.0, 0.5601], ["C", 0.3333, 0.3333, 0.5601], ["C", 0.5, 0.6667, 0.5601], ["C", 0.5, 0.1667, 0.5601], ["C", 0.6667, 0.5, 0.5601], ["C", 0.8333, 0.8333, 0.5601], ["C", 0.6667, 1.0, 0.5601], ["C", 0.8333, 0.3333, 0.5601], ["C", 0.0, 0.6667, 0.5601], ["C", 0.0, 0.1667, 0.5601], ["Si", 0.1667, 0.5, 0.5164], ["Si", 0.3333, 0.8333, 0.5164], ["Si", 0.1667, 1.0, 0.5164], ["Si", 0.3333, 0.3333, 0.5164], ["Si", 0.5, 0.6667, 0.5164], ["Si", 0.5, 0.1667, 0.5164], ["Si", 0.6667, 0.5, 0.5164], ["Si", 0.8333, 0.8333, 0.5164], ["Si", 0.6667, 1.0, 0.5164], ["Si", 0.8333, 0.3333, 0.5164], ["Si", 0.0, 0.6667, 0.5164], ["Si", 0.0, 0.1667, 0.5164], ["C", 0.1667, 0.6667, 0.5018], ["C", 0.3333, 0.0, 0.5018], ["C", 0.1667, 0.1667, 0.5018], ["C", 0.3333, 0.5, 0.5018], ["C", 0.5, 0.8333, 0.5018], ["C", 0.5, 0.3333, 0.5018], ["C", 0.6667, 0.6667, 0.5018], ["C", 0.8333, 0.0, 0.5018], ["C", 0.6667, 0.1667, 0.5018], ["C", 0.8333, 0.5, 0.5018], ["C", 0.0, 0.8333, 0.5018], ["C", 0.0, 0.3333, 0.5018], ["Si", 0.1667, 0.6667, 0.4583], ["Si", 0.3333, 0.0, 0.4583], ["Si", 0.1667, 0.1667, 0.4583], ["Si", 0.3333, 0.5, 0.4583], ["Si", 0.5, 0.8333, 0.4583], ["Si", 0.5, 0.3333, 0.4583], ["Si", 0.6667, 0.6667, 0.4583], ["Si", 0.8333, 0.0, 0.4583], ["Si", 0.6667, 0.1667, 0.4583], ["Si", 0.8333, 0.5, 0.4583], ["Si", 0.0, 0.8333, 0.4583], ["Si", 0.0, 0.3333, 0.4583], ["C", 1.0, 0.5, 0.4439], ["C", 0.1667, 0.8333, 0.4439], ["C", 0.0, 0.0, 0.4439], ["C", 0.1667, 0.3333, 0.4439], ["C", 0.3333, 0.6667, 0.4439], ["C", 0.3333, 0.1667, 0.4439], ["C", 0.5, 0.5, 0.4439], ["C", 0.6667, 0.8333, 0.4439], ["C", 0.5, 1.0, 0.4439], ["C", 0.6667, 0.3333, 0.4439], ["C", 0.8333, 0.6667, 0.4439], ["C", 0.8333, 0.1667, 0.4439], ["Si", 1.0, 0.5, 0.4001], ["Si", 0.1667, 0.8333, 0.4001], ["Si", 0.0, 0.0, 0.4001], ["Si", 0.1667, 0.3333, 0.4001], ["Si", 0.3333, 0.6667, 0.4001], ["Si", 0.3333, 0.1667, 0.4001], ["Si", 0.5, 0.5, 0.4001], ["Si", 0.6667, 0.8333, 0.4001], ["Si", 0.5, 1.0, 0.4001], ["Si", 0.6667, 0.3333, 0.4001], ["Si", 0.8333, 0.6667, 0.4001], ["Si", 0.8333, 0.1667, 0.4001], ["C", 0.1667, 0.6667, 0.3856], ["C", 0.3333, 0.0, 0.3856], ["C", 0.1667, 0.1667, 0.3856], ["C", 0.3333, 0.5, 0.3856], ["C", 0.5, 0.8333, 0.3856], ["C", 0.5, 0.3333, 0.3856], ["C", 0.6667, 0.6667, 0.3856], ["C", 0.8333, 0.0, 0.3856], ["C", 0.6667, 0.1667, 0.3856], ["C", 0.8333, 0.5, 0.3856], ["C", 0.0, 0.8333, 0.3856], ["C", 0.0, 0.3333, 0.3856], ["H", 0.1667, 0.6667, 0.3609], ["H", 0.3333, 0.0, 0.3609], ["H", 0.1667, 0.1667, 0.3609], ["H", 0.3333, 0.5, 0.3609], ["H", 0.5, 0.8333, 0.3609], ["H", 0.5, 0.3333, 0.3609], ["H", 0.6667, 0.6667, 0.3609], ["H", 0.8333, 0.0, 0.3609], ["H", 0.6667, 0.1667, 0.3609], ["H", 0.8333, 0.5, 0.3609], ["H", 0.0, 0.8333, 0.3609], ["H", 0.0, 0.3333, 0.3609], ["Si", 0.9958, 0.4955, 0.0002], ["Si", 0.1646, 0.8315, 0.0004], ["Si", 0.9977, 0.9991, 0.0002], ["Si", 0.1651, 0.3343, 0.0008], ["Si", 0.3369, 0.6691, 0.9998], ["Si", 0.3288, 0.169, 0.9989], ["Si", 0.4995, 0.501, 0.9994], ["Si", 0.6704, 0.8351, 0.9993], ["Si", 0.4979, 0.0036, 0.9999], ["Si", 0.6661, 0.3319, 0.9991], ["Si", 0.8322, 0.6656, 0.0006], ["Si", 0.8321, 0.165, 0.0008], ["C", 0.1662, 0.6644, 0.0136], ["C", 0.3301, 0.0015, 0.0138], ["C", 0.1649, 0.1668, 0.0144], ["C", 0.3335, 0.5014, 0.0144], ["C", 0.5023, 0.8372, 0.0136], ["C", 0.499, 0.333, 0.0132], ["C", 0.666, 0.6668, 0.0143], ["C", 0.8327, 0.9997, 0.0148], ["C", 0.6652, 0.1665, 0.0145], ["C", 0.831, 0.4981, 0.0145], ["C", 0.9998, 0.8329, 0.0146], ["C", 0.9986, 0.3326, 0.0149], ["Si", 0.1664, 0.6657, 0.0578], ["Si", 0.3324, 0.0006, 0.0578], ["Si", 0.1665, 0.1664, 0.058], ["Si", 0.3335, 0.5005, 0.058], ["Si", 0.5009, 0.8344, 0.0577], ["Si", 0.4999, 0.3333, 0.0575], ["Si", 0.6664, 0.6666, 0.0579], ["Si", 0.8329, 0.9996, 0.0581], ["Si", 0.6662, 0.1665, 0.058], ["Si", 0.8325, 0.4992, 0.058], ["Si", 0.0001, 0.8333, 0.0581], ["Si", 0.9997, 0.3333, 0.0582], ["C", 0.1667, 0.5, 0.0725], ["C", 0.3333, 0.8333, 0.0725], ["C", 0.1667, 1.0, 0.0725], ["C", 0.3333, 0.3333, 0.0725], ["C", 0.5, 0.6667, 0.0725], ["C", 0.5, 0.1667, 0.0725], ["C", 0.6667, 0.5, 0.0725], ["C", 0.8333, 0.8333, 0.0725], ["C", 0.6667, 1.0, 0.0725], ["C", 0.8333, 0.3333, 0.0725], ["C", 0.0, 0.6667, 0.0725], ["C", 0.0, 0.1667, 0.0725], ["Si", 0.1667, 0.5, 0.1163], ["Si", 0.3333, 0.8333, 0.1163], ["Si", 0.1667, 1.0, 0.1163], ["Si", 0.3333, 0.3333, 0.1163], ["Si", 0.5, 0.6667, 0.1163], ["Si", 0.5, 0.1667, 0.1163], ["Si", 0.6667, 0.5, 0.1163], ["Si", 0.8333, 0.8333, 0.1163], ["Si", 0.6667, 1.0, 0.1163], ["Si", 0.8333, 0.3333, 0.1163], ["Si", 0.0, 0.6667, 0.1163], ["Si", 0.0, 0.1667, 0.1163], ["C", 0.1667, 0.6667, 0.1308], ["C", 0.3333, 0.0, 0.1308], ["C", 0.1667, 0.1667, 0.1308], ["C", 0.3333, 0.5, 0.1308], ["C", 0.5, 0.8333, 0.1308], ["C", 0.5, 0.3333, 0.1308], ["C", 0.6667, 0.6667, 0.1308], ["C", 0.8333, 0.0, 0.1308], ["C", 0.6667, 0.1667, 0.1308], ["C", 0.8333, 0.5, 0.1308], ["C", 0.0, 0.8333, 0.1308], ["C", 0.0, 0.3333, 0.1308], ["Si", 0.1667, 0.6667, 0.1744], ["Si", 0.3333, 0.0, 0.1744], ["Si", 0.1667, 0.1667, 0.1744], ["Si", 0.3333, 0.5, 0.1744], ["Si", 0.5, 0.8333, 0.1744], ["Si", 0.5, 0.3333, 0.1744], ["Si", 0.6667, 0.6667, 0.1744], ["Si", 0.8333, 0.0, 0.1744], ["Si", 0.6667, 0.1667, 0.1744], ["Si", 0.8333, 0.5, 0.1744], ["Si", 0.0, 0.8333, 0.1744], ["Si", 0.0, 0.3333, 0.1744], ["C", 1.0, 0.5, 0.1888], ["C", 0.1667, 0.8333, 0.1888], ["C", 0.0, 0.0, 0.1888], ["C", 0.1667, 0.3333, 0.1888], ["C", 0.3333, 0.6667, 0.1888], ["C", 0.3333, 0.1667, 0.1888], ["C", 0.5, 0.5, 0.1888], ["C", 0.6667, 0.8333, 0.1888], ["C", 0.5, 1.0, 0.1888], ["C", 0.6667, 0.3333, 0.1888], ["C", 0.8333, 0.6667, 0.1888], ["C", 0.8333, 0.1667, 0.1888], ["Si", 1.0, 0.5, 0.2325], ["Si", 0.1667, 0.8333, 0.2325], ["Si", 0.0, 0.0, 0.2325], ["Si", 0.1667, 0.3333, 0.2325], ["Si", 0.3333, 0.6667, 0.2325], ["Si", 0.3333, 0.1667, 0.2325], ["Si", 0.5, 0.5, 0.2325], ["Si", 0.6667, 0.8333, 0.2325], ["Si", 0.5, 1.0, 0.2325], ["Si", 0.6667, 0.3333, 0.2325], ["Si", 0.8333, 0.6667, 0.2325], ["Si", 0.8333, 0.1667, 0.2325], ["C", 0.1667, 0.6667, 0.2471], ["C", 0.3333, 0.0, 0.2471], ["C", 0.1667, 0.1667, 0.2471], ["C", 0.3333, 0.5, 0.2471], ["C", 0.5, 0.8333, 0.2471], ["C", 0.5, 0.3333, 0.2471], ["C", 0.6667, 0.6667, 0.2471], ["C", 0.8333, 0.0, 0.2471], ["C", 0.6667, 0.1667, 0.2471], ["C", 0.8333, 0.5, 0.2471], ["C", 0.0, 0.8333, 0.2471], ["C", 0.0, 0.3333, 0.2471], ["H", 0.1667, 0.6667, 0.2718], ["H", 0.3333, 0.0, 0.2718], ["H", 0.1667, 0.1667, 0.2718], ["H", 0.3333, 0.5, 0.2718], ["H", 0.5, 0.8333, 0.2718], ["H", 0.5, 0.3333, 0.2718], ["H", 0.6667, 0.6667, 0.2718], ["H", 0.8333, 0.0, 0.2718], ["H", 0.6667, 0.1667, 0.2718], ["H", 0.8333, 0.5, 0.2718], ["H", 0.0, 0.8333, 0.2718], ["H", 0.0, 0.3333, 0.2718], ["O", 0.494, 0.8259, 0.9097], ["O", 0.6194, 0.1758, 0.7979], ["O", 0.839, 0.1676, 0.6698], ["O", 0.8654, 0.4907, 0.907], ["O", 0.2696, 0.647, 0.7908], ["O", 0.2014, 0.9302, 0.8174], ["O", 0.3279, 0.1821, 0.9598], ["O", 0.0493, 0.829, 0.7257], ["O", 0.8561, 0.0084, 0.7285], ["O", 0.6898, 0.7305, 0.9045], ["O", 0.668, 0.2077, 0.9054], ["Hf", 0.7825, 0.5987, 0.7747], ["O", 0.5788, 0.4572, 0.7848], ["O", 0.0738, 0.1106, 0.9066], ["O", 0.3317, 0.1674, 0.6704], ["Hf", 0.0168, 0.1448, 0.7749], ["Hf", 0.4943, 0.1898, 0.9304], ["O", 0.3277, 0.9891, 0.72], ["Hf", 0.2349, 0.2814, 0.927], ["O", 0.9013, 0.9197, 0.8628], ["O", 0.8315, 0.1687, 0.9634], ["Hf", 0.1729, 0.5127, 0.8824], ["O", 0.474, 0.597, 0.8409], ["O", 0.8445, 0.5181, 0.7388], ["Hf", 0.3971, 0.3393, 0.7655], ["Hf", 0.0862, 0.6121, 0.8165], ["O", 0.4159, 0.2966, 0.9042], ["Hf", 0.9854, 0.6658, 0.9341], ["O", 0.7965, 0.165, 0.8512], ["Hf", 0.607, 0.0106, 0.8815], ["Hf", 0.5315, 0.1776, 0.7016], ["O", 0.4097, 0.251, 0.8367], ["Hf", 0.9791, 0.1766, 0.7001], ["O", 0.1776, 0.6543, 0.7263], ["O", 0.6555, 0.3189, 0.6702], ["Hf", 0.8811, 0.9192, 0.9239], ["O", 0.9907, 0.9951, 0.963], ["Hf", 0.8275, 0.28, 0.8123], ["Hf", 0.8536, 0.3079, 0.9313], ["O", 0.0278, 0.3086, 0.7353], ["Hf", 0.1908, 0.9094, 0.7661], ["O", 0.9982, 0.5043, 0.6717], ["O", 0.0179, 0.3306, 0.9049], ["Hf", 0.9728, 0.1463, 0.8682], ["O", 0.492, 0.4957, 0.6694], ["O", 0.0327, 0.9666, 0.7766], ["Hf", 0.1543, 0.9909, 0.6968], ["Hf", 0.3496, 0.8111, 0.7018], ["O", 0.3422, 0.503, 0.9074], ["O", 0.6643, 0.3181, 0.9607], ["Hf", 0.6915, 0.8198, 0.7165], ["O", 0.2101, 0.3306, 0.7808], ["O", 0.8249, 0.1321, 0.782], ["O", 0.0244, 0.7159, 0.7848], ["O", 0.4866, 0.9971, 0.6714], ["O", 0.361, 0.6891, 0.9617], ["O", 0.4796, 0.0121, 0.9618], ["Hf", 0.6963, 0.73, 0.8561], ["O", 0.1627, 0.3232, 0.6704], ["O", 0.3907, 0.9347, 0.7793], ["O", 0.1635, 0.1627, 0.7196], ["O", 0.9799, 0.8136, 0.9105], ["O", 0.006, 0.0114, 0.6701], ["Hf", 0.3422, 0.3631, 0.6971], ["O", 0.6482, 0.5158, 0.8649], ["Hf", 0.4134, 0.0872, 0.8164], ["O", 0.8543, 0.6681, 0.6727], ["O", 0.018, 0.4261, 0.79], ["O", 0.7949, 0.7375, 0.8134], ["O", 0.1663, 0.8172, 0.962], ["Hf", 0.8376, 0.5188, 0.8618], ["O", 0.3489, 0.4781, 0.7338], ["O", 0.5213, 0.845, 0.7274], ["O", 0.174, 0.8312, 0.6707], ["Hf", 0.9983, 0.8962, 0.8234], ["Hf", 0.3356, 0.8373, 0.9323], ["O", 0.9899, 0.4489, 0.8513], ["O", 0.5854, 0.8442, 0.7895], ["O", 0.7206, 0.6922, 0.7429], ["O", 0.1659, 0.3344, 0.9633], ["O", 0.8008, 0.041, 0.902], ["Hf", 0.6046, 0.015, 0.7671], ["O", 0.9867, 0.7066, 0.8486], ["O", 0.8406, 0.6657, 0.9632], ["O", 0.3997, 0.0091, 0.9048], ["Hf", 0.9675, 0.6217, 0.7045], ["O", 0.4684, 0.9681, 0.8437], ["O", 0.8146, 0.4665, 0.8148], ["Hf", 0.1818, 0.4946, 0.7569], ["O", 0.4954, 0.5077, 0.9617], ["O", 0.3397, 0.6763, 0.67], ["Hf", 0.4159, 0.4003, 0.8622], ["O", 0.6457, 0.1444, 0.73], ["O", 0.1673, 0.6626, 0.9117], ["Hf", 0.5215, 0.6686, 0.9331], ["O", 0.6768, 0.8277, 0.6712], ["O", 0.6202, 0.8618, 0.8539], ["O", 0.2492, 0.6663, 0.849], ["O", 0.6788, 0.8295, 0.961], ["O", 0.1951, 0.3331, 0.8638], ["O", 0.0146, 0.1096, 0.8219], ["Hf", 0.4457, 0.769, 0.8233], ["O", 0.4655, 0.3071, 0.7233], ["O", 0.9786, 0.4847, 0.962], ["O", 0.3266, 0.1357, 0.7759]]}, "definitions": "The barrier for holes is the channel's valence edge less the insulator's, and that for electrons is the insulator's conduction edge less the channel's. By our own rule, the glass's valence edge passes over one filled level for every 20 anions, which in oxides usually puts it 0.2 to 0.7 eV under the highest, and with nitrogen can put it further. Its conduction edge passes over up to as many empty levels that are spread over fewer than ten atoms.", "notes_on_the_results": {"known_limit": "Against 12 measured cases on GaN and SiC, ten of this method's conduction edges were within about 0.8 eV, as often high as low. MgO's was about 3 eV too low, and that of an oxide of Al and Ti 1.5 eV too high. So a change in the barrier for electrons between insulators was no better than predicting none. "}, "run_times": ["r²SCAN and HSE06 on the channel's crystal (8 atoms): 8 s on 16 vCPUs (Intel Xeon).", "melt, quench and vibrations of the glass with PET-MAD, 6 runs (99 atoms): 858 to 1,550 s each on 4 vCPUs (AMD EPYC, Intel Xeon).", "r²SCAN relaxation of the glass in the DFT code, 6 runs (99 atoms): 121 to 575 s each on 16 vCPUs (AMD EPYC, Intel Xeon).", "levels of the glass in the DFT code, once with HSE06 and twice with dielectric-dependent PBE0, 6 runs (99 atoms): 457 to 883 s each on 16 vCPUs (AMD EPYC, Intel Xeon).", "melt and quench of the insulator on the channel with PET-MAD, 10 runs (273 atoms): 792 to 1,488 s each on 16 vCPUs (AMD EPYC, Intel Xeon).", "r²SCAN relaxation of the stack in the DFT code, 10 runs (369 atoms): 219 to 499 s each on 16 vCPUs (AMD EPYC)."]}